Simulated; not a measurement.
{"formula": "Sr2PtNpO6", "space_group": "C2/m", "property": "effective masses", "method": {"name": "r²SCAN without spin–orbit coupling or phonons, as the bare bands' conductivity masses, averaged over each edge's carriers at 300 K", "program": "The DFT code and BoltzTraP2 26.3.1", "known_error": "We have no test on magnets or on f bands, whose masses depend strongly on the functional."}, "notes": ["A carrier's mass is the harmonic mean over directions.", "The distance to the next band is the least at one k-point, among the states within 0.1 eV of the edge.", "The moments are held in their order, which a real crystal may have lost at 300 K. Another order, even of nearly the same energy, can halve or double a heavy mass.", "Values are capped at 50 mₑ. A heavier mass is only rough, and the interpolation's noise can make it far too light.", "In reality an actinide's 5f bands are much changed by spin–orbit coupling and by correlation, which are left out, so the figures for any edge that is made of them are only a rough guide.", "The remaining notes are on the crystal's structure and ground state.", "A partly filled 5f shell has several states in r²SCAN, and a calculation can end in one that is up to 0.1 eV per atom above the lowest, with another gap and another ranking of the magnetic orders.", "The ground state's moments on neptunium are the spins alone, without the orbital moments that spin–orbit coupling brings. The real moments on neptunium, and their order, may be quite different, or they may vanish.", "r²SCAN puts the filled 5f levels of neptunium too high and the empty ones too low, so the real gap may be much wider than r²SCAN's, as it was by 1.5 to 2 eV in our tests of three dioxides.", "r²SCAN can choose the wrong magnetic order, or give one to a crystal that really has none."], "caution": "Some of these results are doubtful; see the notes after them.", "values": {"electron_mass_mₑ": 1.8, "electron_masses_by_direction_mₑ": {"along b": 1.2, "along c": 1.3, "normal to the bc plane": "over 50"}, "electron_density_of_states_mass_mₑ": 4.1, "effective_density_of_conduction_states_at_300_K_per_cm3": 2.1e+20, "distance_to_the_next_conduction_band_of_its_spin_eV": 0.31, "hole_mass_mₑ": 2.5, "hole_masses_by_direction_mₑ": {"at 2° from c": 1.4, "along b": 2.2, "at 2° from the normal to the bc plane": 24}, "hole_density_of_states_mass_mₑ": 5.0, "effective_density_of_valence_states_at_300_K_per_cm3": 2.8e+20, "distance_to_the_next_valence_band_of_its_spin_eV": 0.14}, "structure": {"cell": {"a": 11.11, "b": 5.644, "c": 5.14, "beta": 111.26}, "sites": [["Sr", "4i", 0.232, 0, 0.7083], ["Pt", "2a", 0, 0, 0], ["Np", "2d", 0, 0.5, 0.5], ["O", "4i", 0.3259, 0, 0.2191], ["O", "8j", 0.0789, 0.2408, 0.302]], "relaxed_in": "r²SCAN", "starting_structure": "a calculated one from the Alexandria database"}, "ground_state": {"method": "r²SCAN", "program": "dft", "energy_above_hull_meV_per_atom": 47, "magnetic_order": "antiferromagnetic", "kind_of_order_is_decided_in_this_method": false}, "notes_on_the_results": {"notes": ["Electrons: 1.17 mₑ along b, 1.28 along c and 840 normal to the bc plane, with a harmonic mean of 1.83. Their density-of-states mass, with all bands and valleys, is 4.13 mₑ. At the edge's own wavevector, the next band of its spin lies 0.40 eV higher. Among the states within 0.1 eV of the edge, that vertical distance falls to about 0.31 eV.", "The gap of these bands, 0.96 eV, is well under HSE06's, 2.19, so their edges may be other states than the real ones, or have other shapes.", "The magnetic cell is twice as large as the crystal's primitive cell. That folds the bands, so the next band can be the same one, brought from another wavevector.", "The remaining notes are on the crystal's structure and ground state.", "The magnetic order is undecided, since the lowest states are too close to rank with confidence.", "The gap depends on the order: in r²SCAN and on the same k-points, another state, with a net moment of 1.0 μB per formula unit, has a gap that is 0.08 eV narrower."]}, "run_times": {"this_property": ["r²SCAN single point with band energies, 6 runs (20 atoms, 168 k-points, spin-polarised): from 24 s (bands at 1 k-point) to 4.1 min (bands at 320 k-points) on 16 vCPUs, summing to 7.7 min.", "BoltzTraP2, band interpolation and Boltzmann transport (20 atoms, 12 bands, 594 irreducible k-points): 8 s on 4 vCPUs (AMD EPYC).", "Together these used 2.1 vCPU-hours."]}}